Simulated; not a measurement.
{"formula": "Mg3RhGa2", "space_group": "Immm", "property": "optical response and colour of a metal", "method": {"name": "r²SCAN", "program": "dft", "known_error": "In our tests on 21 metals, its reflectance near 633 nm missed the measured one by 4 percentage points in the median, but by 19 to 28 in copper, TiN and AuAl₂, and in an earlier test by 38 in VN."}, "notes": ["The spectrum is that of independent particles, without local fields or spin–orbit coupling. The free electrons' damping isn't calculated, but taken as 0.1 eV. The transitions between bands are smeared by 0.1 eV, and their lifetimes, which would smooth peaks and dips, are left out.", "A reflectance is a flat surface's at normal incidence, and the colour is that of its mirror reflection in daylight. They and ε are means over polarisations. The film is free-standing and has that mean ε, and the sunlight is AM1.5G. The sphere is far smaller than the wavelength, and a value for a range is a mean over photon energy. The dip is the lowest clear local minimum from 390 to 750 nm, and its place is only rough.", "The lowest plasmon is taken as the first energy at which ε₁ rises through zero with an ε₂ under 2, or under 5 if that zero is sharp. The strongest peak of energy loss can lie far higher. Over 8 eV ε₁ often grazes zero, so the plasmon can be many eV wide, and another zero could have counted. Its energy hasn't been tested against measurement."], "structure": {"cell": {"a": 3.218, "b": 4.399, "c": 15.128}, "sites": [["Mg", "2a", 0, 0, 0], ["Mg", "4j", 0.5, 0, 0.1872], ["Rh", "2c", 0.5, 0.5, 0], ["Ga", "4j", 0.5, 0, 0.3716]], "relaxed_in": "r²SCAN", "starting_structure": "a calculated one from the Alexandria database"}, "values": {"unscreened_plasma_energy_of_free_electrons_eV": 5.76, "least_unscreened_plasma_energy_over_polarisations_eV": 5.13, "polarisation_of_plasmon_and_onset": "along b", "lowest_plasmon_eV": 13.42, "interband_onset_eV": null, "reflectance_percent": {"450 nm": 49, "550 nm": 52, "633 nm": 59, "650 nm": 62}, "permittivity_at_633_nm": {"ε1": -6.7, "ε2": 11}, "dip_in_reflectance": {"wavelength_nm": 440, "reflectance_percent": 48}, "interband_ε2": {"0.5 eV": 68, "0.75 eV": 34, "1 eV": 23, "1.25 eV": 22, "1.5 eV": 21, "2 eV": 9.8, "3 eV": 15, "5 eV": 5.2}, "plasmonic_quality_−ε1/ε2_at_633_nm": 0.64, "colour_CIELAB": {"L*": 78, "a*": 4, "b*": 4, "C*": 6}, "sunlight_absorbed_by_an_opaque_piece_percent": 35, "daylight_through_a_10_nm_film_percent": 36, "width_of_hyperbolic_range_eV": 0.0, "absorption_of_a_small_sphere_in_water_um2_per_um3": {"400 to 700 nm": 19, "700 to 1350 nm": 5.1}, "mean_interband_ε2_from_800_to_2500_nm": 30}, "ground_state": {"method": "r²SCAN", "program": "dft", "energy_above_hull_meV_per_atom": 53, "magnetic_order": "none"}, "notes_on_the_results": {"notes": ["The free electrons' plasma energy is 5.76 eV (5.1 along a, 6.4 along b and 5.7 along c). The plasmon is given for light polarised along b, where the crystal conducts best. With the transitions between bands, the lowest plasmon lies at 13.42 eV, where that polarisation's ε₁ rises through zero and ε₂, with the free electrons' part, is 0.59.", "Up to 8 eV, the mean ε₂ of the transitions between bands has a local peak of 17 at 3.4 eV. For light polarised along b, the ε₂ of the transitions between bands is already over 1 at 0.3 eV, the lowest energy that is looked at, so no onset is given. A clear window, in which it stays under 1 just above the plasmon, is looked for only where the plasmon lies under 5 eV.", "At 633 nm, by axis, ε is 1.7 + 10i along a, −10 + 9.8i along b and −11 + 12i along c. Depending on the polarisation, it reflects 40% along a, 69% along b and 69% along c, a contrast of 30 points by the unrounded values.", "The absorption of a small sphere of it in water has no strong, clear peak between 0.5 and 5 eV, but rises to 94 μm² per μm³ by 5 eV. The sphere's plasmon needs ε₁ near −3.5 and a small ε₂.", "From 1.91 eV to 3.35 eV, ε₁ is negative for one polarisation and positive for another. But to count as hyperbolic it has to be larger in size than ε₂ in both, and no such range is 0.05 eV wide. Within that stretch it comes nearest at 2.16 eV, where ε is 7.6 + 12i along a, −6.7 + 10i along b and −6.6 + 9.6i along c."]}, "run_times": {"this_property": ["r²SCAN single point with independent-particle optics (6 atoms, 560 k-points, 140-point k-mesh for the optics, 75 bands, k·p interpolation between the k-points): 47 s on 4 vCPUs (AMD EPYC)."]}}